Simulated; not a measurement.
{"material": "amorphous La₀.₈Hf₀.₂O₁.₃₇N₀.₁₅ on Si", "family": "amorphous insulators on silicon, germanium and other cubic channels", "design": {"channel": "Si", "host": "La", "guest": "Hf", "share": 0.2, "nitrogen": 0.1}, "what": "one cell of amorphous La₀.₈Hf₀.₂O₁.₃₇N₀.₁₅", "formula": "Hf7La29N5O50", "method": "Quenched from the melt with the learned potential PET-MAD, which also gave the vibrations, and relaxed with its cell in r²SCAN (our DFT code). The gap with vibrations is from one snapshot, so its difference from the gap at rest is noisy. A gap is at Γ. It passes over one filled level for every 20 anions, and up to as many empty ones that are spread over fewer than ten atoms. The optical permittivity is from r²SCAN in VASP.", "check_against_measurements": {"summary": "This method failed its check, against internal photoemission from one group on 12 channels and photoemission from seven groups on silicon. Between channels, a change in the insulator's conduction edge over the channel's valence edge was 0.68 eV off (root mean square), where 0.5 was allowed and predicting no change gives 0.70. A change of insulator was 0.69 eV off for electrons, against 0.64, and 0.87 for holes, against 0.92. Without silica, both were about twice as far off as predicting no change. Against internal photoemission, the conduction edges of insulators other than silica lay 0.5 eV too low on silicon, on average, and 0.5 eV too high on germanium. Barriers for holes were 0.7 eV too high on average, and Al₂O₃'s and HfO₂'s on silicon 0.9 to 2.3 eV too high. Nine of the alloy channels weren't compared, SiGe among them. The channel's gap, which the barrier for electrons subtracts, is unchecked, as are the density, the permittivity and the bonds.", "properties": {}}, "caveats": ["By our own rule, a cell is partly crystallised if its cations' strongest Bragg peak is over half a perfect crystal's. Glassy ones have 0.15 to 0.4 of it, and some lie between.", "The hybrid's gaps of these glasses can miss those of real films by about 2 eV either way. Silica's is 9.9 eV against a measured 8.9 (Afanas'ev and Stesmans, 2000)."], "quench_ps": 13.8, "partly_crystallised": false, "density_g_cm3": 6.697, "optical_permittivity_zz": 4.539, "gap_ev": {"r2scan": 3.237, "hse06": 4.02, "dielectric_dependent_pbe0": 4.526, "dielectric_dependent_pbe0_with_vibrations": 4.335}, "cations": {"Hf": {"anions_around": 5.429, "median_bond_angstrom": 2.086}, "La": {"anions_around": 6.517, "median_bond_angstrom": 2.489}}, "largest_force_left_ev_angstrom": 0.037, "structure_from_learned_potential": {"lattice_angstrom": [[11.517, 0.0, 0.0], [0.0, 11.517, 0.0], [0.0, 0.0, 11.517]], "sites_fractional": [["O", 0.1209, 0.2204, 0.7779], ["Hf", 0.1427, 0.3943, 0.8327], ["O", 0.1196, 0.7713, 0.8397], ["O", 0.247, 0.4652, 0.1164], ["La", 0.4195, 0.9779, 0.6], ["La", 0.6779, 0.1154, 0.5213], ["O", 0.327, 0.7901, 0.6649], ["O", 0.4817, 0.1367, 0.3908], ["La", 0.733, 0.7316, 0.0945], ["La", 0.4256, 0.3883, 0.0164], ["La", 0.4183, 0.2953, 0.7008], ["La", 0.0652, 0.9541, 0.1981], ["N", 0.6804, 0.3315, 0.403], ["O", 0.8274, 0.0631, 0.3719], ["La", 0.3367, 0.5276, 0.2975], ["La", 0.8969, 0.4737, 0.0042], ["O", 0.4991, 0.2076, 0.9882], ["Hf", 0.1594, 0.3149, 0.16], ["N", 0.2772, 0.0098, 0.7637], ["O", 0.5212, 0.4181, 0.828], ["O", 0.2539, 0.4621, 0.7131], ["O", 0.9659, 0.4496, 0.4429], ["Hf", 0.1657, 0.8666, 0.709], ["O", 0.4283, 0.8338, 0.4346], ["O", 0.0484, 0.0629, 0.9993], ["La", 0.9229, 0.8862, 0.5391], ["Hf", 0.7462, 0.0014, 0.2333], ["O", 0.2355, 0.7013, 0.245], ["O", 0.0876, 0.7618, 0.5897], ["La", 0.2458, 0.1373, 0.3774], ["O", 0.2946, 0.3149, 0.8901], ["La", 0.6837, 0.4459, 0.2207], ["La", 0.6101, 0.7488, 0.4079], ["O", 0.0634, 0.8296, 0.0602], ["La", 0.9155, 0.2616, 0.3799], ["O", 0.3098, 0.1826, 0.5722], ["N", 0.4392, 0.4099, 0.5251], ["La", 0.8924, 0.1822, 0.0523], ["O", 0.5292, 0.6696, 0.8134], ["O", 0.6829, 0.1267, 0.1411], ["O", 0.702, 0.9072, 0.542], ["O", 0.0563, 0.1828, 0.2344], ["La", 0.1526, 0.4074, 0.5302], ["La", 0.9094, 0.2186, 0.7482], ["O", 0.8658, 0.6687, 0.5294], ["O", 0.5449, 0.9199, 0.7637], ["N", 0.0309, 0.9938, 0.6937], ["O", 0.7754, 0.5546, 0.7551], ["O", 0.0822, 0.2017, 0.5063], ["La", 0.948, 0.6299, 0.3416], ["O", 0.0702, 0.3209, 0.0056], ["La", 0.4026, 0.5942, 0.6292], ["La", 0.2218, 0.7891, 0.4332], ["O", 0.813, 0.0743, 0.8744], ["O", 0.2081, 0.3514, 0.3309], ["O", 0.7457, 0.592, 0.3402], ["O", 0.0145, 0.8291, 0.3594], ["O", 0.5606, 0.1457, 0.685], ["O", 0.2514, 0.5864, 0.4768], ["Hf", 0.1576, 0.1092, 0.6437], ["La", 0.6121, 0.072, 0.8805], ["O", 0.273, 0.9775, 0.2488], ["O", 0.8353, 0.311, 0.9096], ["La", 0.7494, 0.4953, 0.5396], ["La", 0.9383, 0.9054, 0.9008], ["Hf", 0.6349, 0.5404, 0.8561], ["La", 0.1577, 0.6646, 0.0408], ["N", 0.68, 0.5385, 0.0236], ["La", 0.4041, 0.8155, 0.1909], ["O", 0.6, 0.6344, 0.574], ["O", 0.2152, 0.9785, 0.5208], ["O", 0.8227, 0.2302, 0.5762], ["La", 0.9838, 0.6295, 0.7128], ["O", 0.4598, 0.9607, 0.0245], ["O", 0.0199, 0.4108, 0.7022], ["La", 0.6885, 0.7813, 0.7164], ["O", 0.8842, 0.8009, 0.7295], ["O", 0.5019, 0.6452, 0.2596], ["O", 0.2898, 0.2131, 0.1266], ["O", 0.3484, 0.7187, 0.0249], ["O", 0.8603, 0.9444, 0.1274], ["Hf", 0.5094, 0.311, 0.3988], ["O", 0.7444, 0.8107, 0.9248], ["La", 0.4708, 0.1114, 0.158], ["O", 0.629, 0.8761, 0.2352], ["O", 0.4821, 0.3659, 0.2336], ["La", 0.2253, 0.1205, 0.9336], ["O", 0.9072, 0.6317, 0.1366], ["O", 0.0651, 0.5384, 0.8983], ["La", 0.4015, 0.8271, 0.8704], ["O", 0.8654, 0.3547, 0.1783]]}, "structure_after_r2scan": {"lattice_angstrom": [[11.267, 0.294, -0.139], [0.294, 11.64, -0.005], [-0.139, -0.005, 11.633]], "sites_fractional": [["O", 0.1177, 0.2222, 0.7633], ["Hf", 0.1465, 0.3959, 0.8262], ["O", 0.1714, 0.8015, 0.8711], ["O", 0.212, 0.457, 0.1121], ["La", 0.4267, 0.9572, 0.6111], ["La", 0.685, 0.1156, 0.5537], ["O", 0.3282, 0.7779, 0.6625], ["O", 0.5676, 0.1362, 0.3714], ["La", 0.794, 0.7728, 0.098], ["La", 0.4174, 0.35, 0.0246], ["La", 0.4281, 0.2846, 0.7069], ["La", 0.0582, 0.9527, 0.1918], ["N", 0.7086, 0.3737, 0.3584], ["O", 0.82, 0.0755, 0.4015], ["La", 0.3135, 0.5208, 0.2823], ["La", 0.9194, 0.4789, 0.0152], ["O", 0.4557, 0.1544, 0.9759], ["Hf", 0.1288, 0.3115, 0.1567], ["N", 0.274, 0.0106, 0.7478], ["O", 0.533, 0.3873, 0.8693], ["O", 0.2635, 0.4509, 0.7018], ["O", 0.9608, 0.4562, 0.4554], ["Hf", 0.1727, 0.8644, 0.7166], ["O", 0.428, 0.834, 0.4323], ["O", 0.0405, 0.064, 0.0065], ["La", 0.9182, 0.8855, 0.5383], ["Hf", 0.7149, 0.0421, 0.2635], ["O", 0.2207, 0.7097, 0.2443], ["O", 0.0908, 0.7604, 0.5957], ["La", 0.2327, 0.1363, 0.3709], ["O", 0.2964, 0.3065, 0.8796], ["La", 0.6499, 0.5165, 0.2076], ["La", 0.6281, 0.7667, 0.4154], ["O", 0.991, 0.8242, 0.0501], ["La", 0.9137, 0.2705, 0.3741], ["O", 0.297, 0.2062, 0.5647], ["N", 0.5196, 0.3835, 0.5383], ["La", 0.8631, 0.1789, 0.0531], ["O", 0.5372, 0.6261, 0.8031], ["O", 0.6646, 0.1495, 0.1382], ["O", 0.6909, 0.9088, 0.5618], ["O", 0.0635, 0.157, 0.2482], ["La", 0.1546, 0.3933, 0.53], ["La", 0.8986, 0.2543, 0.7616], ["O", 0.8473, 0.685, 0.5197], ["O", 0.5333, 0.8842, 0.7736], ["N", 0.0257, 0.9912, 0.6875], ["O", 0.776, 0.5476, 0.7445], ["O", 0.0679, 0.2034, 0.5013], ["La", 0.9539, 0.6317, 0.3471], ["O", 0.0691, 0.3138, 0.9741], ["La", 0.4151, 0.5817, 0.6167], ["La", 0.2235, 0.7889, 0.4377], ["O", 0.8057, 0.1049, 0.8734], ["O", 0.1897, 0.3485, 0.3233], ["O", 0.7566, 0.6664, 0.2808], ["O", 0.0119, 0.8319, 0.3611], ["O", 0.5484, 0.1152, 0.6988], ["O", 0.2558, 0.5715, 0.4684], ["Hf", 0.1509, 0.1052, 0.6357], ["La", 0.6036, 0.0306, 0.8892], ["O", 0.2791, 0.9746, 0.2384], ["O", 0.7956, 0.3587, 0.9071], ["La", 0.7351, 0.4734, 0.5443], ["La", 0.935, 0.9291, 0.8798], ["Hf", 0.6622, 0.4997, 0.8702], ["La", 0.1447, 0.6714, 0.0416], ["N", 0.7121, 0.5749, 0.0188], ["La", 0.4067, 0.7975, 0.1963], ["O", 0.5973, 0.6395, 0.5628], ["O", 0.2143, 0.9843, 0.5087], ["O", 0.7984, 0.2708, 0.5944], ["La", 0.9775, 0.6182, 0.6895], ["O", 0.453, 0.9167, 0.0295], ["O", 0.017, 0.4143, 0.7014], ["La", 0.6899, 0.7542, 0.7252], ["O", 0.8905, 0.7886, 0.7407], ["O", 0.4986, 0.6319, 0.2815], ["O", 0.2749, 0.2085, 0.1248], ["O", 0.3545, 0.6783, 0.0436], ["O", 0.8497, 0.9945, 0.1647], ["Hf", 0.5513, 0.3131, 0.3798], ["O", 0.7398, 0.8648, 0.9268], ["La", 0.4464, 0.0745, 0.1507], ["O", 0.6204, 0.9054, 0.2426], ["O", 0.4745, 0.3813, 0.2354], ["La", 0.2194, 0.1216, 0.9245], ["O", 0.9596, 0.6203, 0.1454], ["O", 0.0742, 0.5482, 0.8866], ["La", 0.406, 0.7757, 0.8821], ["O", 0.9416, 0.3464, 0.1718]]}, "run_times": ["r²SCAN and HSE06 on the channel's crystal in our DFT code (8 atoms): 26 s on 16 vCPUs (Intel Xeon).", "melt, quench and vibrations of the glass with PET-MAD, 6 runs (91 atoms): 1,690 to 2,629 s each on 4 vCPUs (AMD EPYC).", "r²SCAN relaxation of the glass in our DFT code, 6 runs (91 atoms): 607 to 926 s each on 16 vCPUs (AMD EPYC, Intel Xeon).", "levels of the glass in our DFT code, once with HSE06 and twice with dielectric-dependent PBE0, 6 runs (91 atoms): 350 to 591 s each on 16 vCPUs (AMD EPYC, Intel Xeon).", "melt and quench of the insulator on the channel with PET-MAD, 10 runs (204 atoms): 463 to 1,085 s each on 16 vCPUs (AMD EPYC, Intel Xeon).", "r²SCAN relaxation of the stack in our DFT code, 10 runs (204 atoms): 148 to 405 s each on 16 vCPUs (AMD EPYC, Intel Xeon)."]}